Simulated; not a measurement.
{"formula": "Sc2HfFe9", "space_group": "R-3m", "property": "magnetic moments under pressure", "method": {"name": "r²SCAN, from cells of slightly less and more volume with the shape and atoms relaxed, at 0 K", "program": "dft", "known_error": "In our tests of r²SCAN on three strongly magnetic metals, the net moment's fall with pressure was within 12% of the measured one in two of them, but three times too small in YFe₂, and in 29 crystals whose d ln m/d ln V was 1 or more, another meta-GGA found no magnetic order in half, and typically differed by a factor of two in the rest."}, "notes": ["The values leave out spin–orbit coupling.", "The remaining notes are on the crystal's structure and ground state.", "r²SCAN puts the magnetic metals Cr, Fe and Co too low in energy beside many of their compounds, so one that has been made can seem unstable, most of all where that element is among its competing phases.", "r²SCAN can give a metal moments that are too large, or that the real one lacks, and can choose the wrong order."], "values": {"log_moment_slope_with_log_volume": 0.87, "hydrostatic_bulk_modulus_GPa": 132}, "structure": {"cell": {"a": 4.942, "c": 23.974}, "sites": [["Sc", "6c", 0, 0, 0.1431], ["Hf", "3a", 0, 0, 0], ["Fe", "3b", 0, 0, 0.5], ["Fe", "6c", 0, 0, 0.3329], ["Fe", "18h", 0.1663, 0.8337, 0.2507]], "relaxed_in": "r²SCAN", "starting_structure": "a calculated one from the Alexandria database"}, "ground_state": {"method": "r²SCAN", "program": "dft", "energy_above_hull_meV_per_atom": 57, "magnetic_order": "ferrimagnetic"}, "notes_on_the_results": {"notes": ["With 2% less and more volume (steps of 0.02 in ln V), and the shape and atoms relaxed, in the same magnetic order, the pressure changes by +2.75 and −2.53 GPa, which is a bulk modulus of 132 GPa. Each 1% of volume changes a by 0.35% and c by 0.30%.", "The integral of the spin density's size, which is 2.31 μB per atom, changes by −1.76% when squeezed and by +1.72% when stretched, so d ln m/d ln V is 0.87. The net moment changes by −0.259 and +0.249 μB per formula unit."]}, "run_times": {"this_property": ["r²SCAN relaxation in a fixed cell, 7 runs (12 atoms, 500 k-points, spin-polarised): from 23 s (1 step) to 47 s (3 steps) on 16 vCPUs (Intel Xeon), summing to 4.1 min."]}}